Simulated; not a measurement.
{"formula": "Sc2O3", "space_group": "Ia-3", "property": "barrier to an ion's migration", "of": {"ion": "Sc", "charge": 3, "mechanism": "vacancy", "path": "the easiest"}, "method": {"name": "r²SCAN in a supercell, on paths from nudged elastic bands in the learned potential PET-MAD", "program": "Our DFT code, with UPET 0.3.1 and ASE 3.30 for the paths"}, "notes": ["The barrier is the least energy, above the lowest form of one isolated vacancy, at which the hops that were found join into an endless path. The energy to make the vacancy, its binding to other defects, and zero-point motion are left out.", "The supercell has 80 atoms and repeats every 9.8 Å, with the crystal's lattice held. The vacancy is made by removing Sc³⁺, against a uniform background charge, so no polaron goes with it. A real vacancy may take a lower charge than that.", "The potential's own values and the size corrections come from structures that the learned potential PET-MAD relaxed and DFT didn't. The potential was trained on r²SCAN, and has no notion of charge.", "Each energy has its own size correction, for the strain between the defect and its periodic copies, which the potential finds in a cell of 320 atoms. By a sum over point charges, the charge's interaction with its copies makes the barrier too high by about 1.4 eV divided by the static permittivity, which wasn't calculated.", "An element's sites are numbered in the order in which the structure lists them.", "The search follows a limited number of forms and hops, and can miss a lower path.", "Fixed settings of the search for hops, unless a run says otherwise: BFGS relaxes the defect's forms to 0.015 eV/Å or for 150 steps, whichever comes first. A band starts with 5 to 9 images between its ends, and has springs of 1 eV/Å² and the improved tangent. FIRE moves it to 0.3 eV/Å or for 25 steps, and then, with its top image climbing and looser limits for the others, to 0.04 eV/Å or for 80 steps. A band that passes a resting place is split there. A top image that hasn't settled is then moved on its own, by BFGS. A hop is given up if its ends relax to other places, if over 0.12 eV/Å is left on its top image, or if an atom jumps over 2.2 Å between images. In a larger cell BFGS relaxes each form and saddle to 0.01 eV/Å or for 110 steps, with a saddle kept from moving along its band. Any band still running 120 minutes into the search is stopped, and so is any relaxation at 180 minutes.", "Fixed settings of DFT's correction of a hop: it takes up to 10 quasi-Newton steps, which start from the potential's force constants and move no atom over 0.2 Å. They end once the next is predicted to change the energy by under 0.02 eV, or 0.06 after the last that is allowed, and that change is added. A saddle whose first forces reach 0.15 eV/Å (rms) is also tested by a step off it, if any step is left.", "The remaining notes are on the crystal's structure and ground state.", "The gap in r²SCAN is typically 20 to 30% too narrow, by our tests."], "caution": "The crystal's structure or ground state is in some doubt; see the notes after the results.", "structure": {"cell": {"a": 9.836}, "sites": [["Sc", "8a", 0, 0, 0], ["Sc", "24d", 0.2859, 0, 0.25], ["O", "48e", 0.0955, 0.1415, 0.6312]], "relaxed_in": "r²SCAN", "starting_structure": "a measured one from the Crystallography Open Database"}, "values": {"barrier_eV": 2.3, "path_crosses_the_crystal": "in all three directions", "hops_calculated_in_DFT": [{"between": "Sc1 and Sc2", "length_Å": 3.74, "saddle_above_the_lowest_form_eV": 2.3}, {"between": "Sc2 and Sc2", "length_Å": 3.75, "saddle_above_the_lowest_form_eV": 2.51}], "neighbours_of_the_moving_ion": {"at_the_limiting_saddle": "3 O at 1.85 to 2.02 Å", "nearest_other_atom_there": "O at 2.63 Å", "nearest_O_there_had_they_not_moved": "1.63 to 2.04 Å", "nearest_O_when_it_is_on_its_lattice_site": "6 at 2.08 to 2.16 Å"}, "size_correction_in_the_barrier_eV": -0.03, "by_the_learned_potential_alone": {"barrier_eV": 2.16, "energies_along_the_limiting_hop_without_size_correction_eV": [0.0, 0.52, 1.62, 2.19, 1.84, 1.97, 2.13, 0.98, 0.19], "limiting_hop_bows_by_Å": 0.7}}, "ground_state": {"method": "r²SCAN", "program": "our DFT code", "energy_above_hull_meV_per_atom": 0, "magnetic_order": "none"}, "notes_on_the_results": {"notes": ["As the potential relaxes it, without DFT, the vacancy is lowest at Sc1. It is 0.25 eV higher at Sc2.", "For the vacancy, DFT's energy is that of a structure which the potential relaxed and DFT didn't, since DFT's forces on it were already small.", "In the potential, and before any correction for the cell's size, the limiting hop has a resting place on the way, 0.35 eV below the saddle.", "On the potential's vacancy and saddle, r²SCAN found forces of 0.07 eV/Å (rms). Relaxing the saddle in r²SCAN moved atoms by up to 0.03 Å. That took 1 step for the saddle.", "In the supercell the potential has 2.19 eV for the saddle that limits its own easiest path, and on the same structures, with no atom moved, a second potential, PET-OMat, has 2.13 eV.", "The remaining notes are on the crystal's structure and ground state.", "Only estimates put some other structures of this formula higher, so one may still be lower. They rest partly on a stored DFT result in ABINIT's r²SCAN, shifted by a fit to the scale of our DFT code's r²SCAN, and partly on a structure that a learned potential relaxed, and DFT didn't."]}, "run_times": {"this_property": ["The learned potential PET-MAD, relaxations and nudged elastic bands for a vacancy's hops (79 atoms, at least 4 paths, minima and saddles relaxed again with 319 atoms): 6.0 min on 16 vCPUs (AMD EPYC).", "The learned potential PET-MAD, finite-difference Hessian to precondition DFT's steps, 3 runs (79 atoms): 62 to 69 s each on 4 vCPUs (AMD EPYC), summing to 3.2 min.", "Our DFT code, r²SCAN single point, 5 runs (79 atoms, 1 k-point, charged cell): 13 to 17 s each on 4 vCPUs (AMD EPYC), summing to 74 s.", "Together these used 1.9 vCPU-hours."]}}